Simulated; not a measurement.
{"formula": "TaSi2", "space_group": "P6_222", "property": "core-level binding energy in X-ray photoemission", "of": {"line": "Ta 4f7/2"}, "method": {"name": "HSE06 without the valence electrons' spin–orbit coupling, with a core electron lifted to the Fermi level on one atom in a supercell of 54 atoms, and the valence electrons relaxed (ΔSCF)", "program": "dft", "known_error": "In our tests without moments, this calculation in HSE06 put 15 measured lines of elements past Ti too low by 0.4 to 2.8 eV, so only differences between one element's crystals should be set against measurements."}, "notes": ["By the DFT code's own estimate, its PAW data for the atom with the hole could move these energies by up to 0.25 eV.", "The energies are the calculation's own, with no measured line to set their scale. In the supercell, the DFT code's search for a lower state of the electrons was off. Satellites, vibrations and surfaces are left out."], "structure": {"cell": {"a": 4.78, "c": 6.555}, "sites": [["Ta", "3c", 0.5, 0, 0], ["Si", "6i", 0.1583, 0.3166, 0]], "relaxed_in": "r²SCAN", "starting_structure": "a calculated one from the Materials Project"}, "values": {"binding_energy_from_the_fermi_level_eV": 22.21, "counted_from": "the Fermi level"}, "ground_state": {"method": "r²SCAN", "program": "dft", "energy_above_hull_meV_per_atom": 0, "magnetic_order": "none"}, "notes_on_the_results": {"notes": ["The same calculation in plain r²SCAN gives 22.86 eV. Part of that difference is the core's own, and alike in all of the element's crystals."]}, "run_times": {"this_property": ["HSE06 single point (9 atoms, 288 k-points): 40 s on 16 vCPUs (AMD EPYC).", "HSE06 ΔSCF core-level binding energy from a ground state and a spin-polarised core-hole run (54 atoms, 48 k-points): 28 min on 32 vCPUs (Intel Xeon).", "r²SCAN single point (9 atoms, 288 k-points): 5 s on 4 vCPUs (AMD EPYC).", "r²SCAN ΔSCF core-level binding energy from a ground state and a spin-polarised core-hole run (54 atoms, 48 k-points): 88 s on 16 vCPUs (AMD EPYC).", "Together these used 16 vCPU-hours."]}}